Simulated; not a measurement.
{"formula": "TmAs", "space_group": "Fm-3m", "property": "relaxed structure and ground state", "method": {"name": "LAK", "program": "VASP 6.6.1", "in_general": "The crystal is relaxed with density functional theory in VASP, a plane-wave PAW code, using LAK, a meta-GGA functional, with spin. DFT starts from a learned potential's guess (PET-MAD or PET-OMat) where that lies near the starting structure, and from the starting structure too where the guess goes far. A few collinear magnetic orders are tried wherever a moment survives, and the relaxation keeps the starting symmetry unless such an order lowers it. All this is at 0 K, for perfectly ordered crystals, without zero-point energy, spin–orbit coupling, a Hubbard U or long-range dispersion forces. VASP gives the energies, forces and stresses, and our own optimiser moves the atoms and the cell, with the stress corrected for the finite cutoff.", "caveats": ["Holding 4f in the core can leave false steps in formation energy against La and Lu, which keep it in the valence. We haven't measured them in LAK. A frozen 4f shell overstates the lanthanides' contraction. In our r²SCAN tests against measured cells, insulators' volumes were typically 2% too large with Pr or Nd and 1 to 2% too small with Dy to Tm, against 0.5% too large with Y, La or Lu.", "Our PAW files hold the 4f electrons of Tm in the core, as those of a trivalent ion, so its 4f moments and levels are left out unless a method treats that shell by name."]}, "notes": ["Tm is calculated as trivalent, with its 4f electrons held in the core, so their moment and levels are left out.", "Holding 4f in the core can leave false steps in formation energy against La and Lu, which keep it in the valence. We haven't measured them in LAK. A frozen 4f shell overstates the lanthanides' contraction. In our r²SCAN tests against measured cells, insulators' volumes were typically 2% too large with Pr or Nd and 1 to 2% too small with Dy to Tm, against 0.5% too large with Y, La or Lu."], "structure": {"cell": {"a": 5.789}, "sites": [["Tm", "4a", 0, 0, 0], ["As", "4b", 0.5, 0.5, 0.5]], "relaxed_in": "LAK", "starting_structure": "a measured one from the Crystallography Open Database", "before_relaxation": {"space_group": "Fm-3m", "cell": {"a": 5.711}, "sites": [["Tm", "4a", 0, 0, 0], ["As", "4b", 0.5, 0.5, 0.5]]}}, "values": {"volume_Å3_per_atom": 24.25, "density_g_per_cm3": 8.35, "formation_energy_eV_per_atom": -1.579, "band_gap_eV": 0.0, "magnetic_order_without_4f_moments": "none"}, "measured": ["Measured at an unlisted temperature: a = 5.711 Å (Wyckoff, Crystal Structures, volume 1, 1963; COD 9008750). The relaxed volume is 4.2% larger."], "notes_on_the_results": {"notes": ["Relaxed TmAs: space group Fm-3m, 2 atoms in the primitive cell, 24.25 Å³ per atom, 8.35 g/cm³", "Neighbours: Tm has 6 As at 2.89 Å [TmAs₆ octahedron]. As has 6 Tm at 2.89 Å.", "Formation energy: −1.579 eV per atom, from hcp Tm (space group P6_3/mmc, with weak ferromagnetic 5d moments in LAK) and grey As (space group R-3m).", "Magnetism: no moments. No lower state came from starting with parallel spins. Tm's 4f moment is left out, since its 4f electrons are held in the core.", "Band gap (LAK): none, as the valence and conduction bands overlap, by at least 0.42 eV. The density of states at the Fermi level, averaged over about 0.1 eV, is 0.06 per eV per atom."]}, "run_times": {"this_calculation": ["VASP, LAK single point, 3 runs (2 atoms, light settings): from 9 s (5×5×5 k-mesh, spin-polarised) to 13 s (9×9×9 k-mesh, spin-polarised) on 4 vCPUs (AMD EPYC), summing to 31 s.", "The learned potential PET-OMat, finite-difference Hessian to precondition DFT's relaxation, 2 runs (2 atoms): 9 s each on 4 vCPUs (AMD EPYC).", "VASP, LAK relaxation, 2 runs (2 atoms, 3 steps): 28 s (1,024 k-points) and 51 s (13×13×13 k-mesh) on 4 vCPUs (AMD EPYC).", "VASP, LAK single point with band energies (2 atoms, 1,024 k-points, bands at 353 k-points): 57 s on 4 vCPUs (AMD EPYC).", "Together these used 12 vCPU-minutes."]}}